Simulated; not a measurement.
{"formula": "C20H28N4NiO14", "space_group": "P-1", "property": "effective masses", "method": {"name": "r²SCAN+rVV10 without spin–orbit coupling or phonons, as the bare bands' conductivity masses, averaged over each edge's carriers at 300 K", "program": "The DFT code and BoltzTraP2 26.3.1", "known_error": "We have no test on magnets or on bands as narrow as its electrons' and holes', whose masses depend strongly on the functional, and whose real carriers often hop as small polarons."}, "notes": ["A carrier's mass is the harmonic mean over directions.", "The distance to the next band is the least at one k-point, among the states within 0.1 eV of the edge.", "A density-of-states mass is that of one band with both spins which would hold as many carriers.", "The moments are held in their order, which a real crystal may have lost at 300 K. Another order, even of nearly the same energy, can halve or double a heavy mass.", "Values are capped at 50 mₑ. A heavier mass is only rough, and the interpolation's noise can make it far too light.", "Coordinates of k are in the reciprocal axes of the conventional cell.", "The remaining notes are on the crystal's structure and ground state.", "Without a U, the gap in r²SCAN+rVV10 of a compound with moments on an open d shell can be several times too narrow.", "r²SCAN+rVV10 can choose the wrong magnetic order, or give one to a crystal that really has none."], "caution": "Some of these results are doubtful; see the notes after them.", "structure": {"cell": {"a": 7.003, "b": 9.157, "c": 10.55, "alpha": 114.84, "beta": 106.99, "gamma": 93.77}, "sites": [["N", "2i", 0.1223, 0.5096, 0.2277], ["N", "2i", 0.2655, 1.0039, 0.5168], ["H", "2i", 0.0625, 0.9101, 0.7702], ["H", "2i", 0.0653, 0.4629, 0.3895], ["H", "2i", 0.1057, 0.3868, 0.159], ["H", "2i", 0.1423, 0.7604, 0.5719], ["H", "2i", 0.1645, 0.1944, 0.2933], ["H", "2i", 0.185, 0.5714, 0.074], ["H", "2i", 0.2636, 0.0435, 0.6224], ["H", "2i", 0.2619, 0.8705, 0.2366], ["H", "2i", 0.2415, 0.3449, 0.746], ["H", "2i", 0.3202, 0.0853, 0.4869], ["H", "2i", 0.3238, 0.8775, 0.9841], ["H", "2i", 0.3932, 0.0482, 0.1203], ["H", "2i", 0.3906, 0.3598, 0.5244], ["H", "2i", 0.4824, 0.3074, 0.4007], ["Ni", "1a", 0, 0, 0], ["C", "2i", 0.1073, 0.5601, 0.3638], ["C", "2i", 0.147, 0.7237, 0.4612], ["C", "2i", 0.1763, 0.621, 0.1844], ["C", "2i", 0.2114, 0.8438, 0.4216], ["C", "2i", 0.2195, 0.786, 0.2762], ["C", "2i", 0.2383, 0.1914, 0.9108], ["C", "2i", 0.3565, 0.4127, 0.857], ["C", "2i", 0.3839, 0.3465, 0.9564], ["C", "2i", 0.4298, 0.6407, 0.7932], ["C", "2i", 0.4695, 0.5667, 0.8993], ["O", "2i", 0.0286, 0.1638, 0.2143], ["O", "2i", 0.1447, 0.1993, 0.9992], ["O", "2i", 0.2117, 0.0693, 0.7888], ["O", "2i", 0.2843, 0.948, 0.0692], ["O", "2i", 0.3877, 0.2624, 0.4345], ["O", "2i", 0.4069, 0.5509, 0.6591], ["O", "2i", 0.4204, 0.7905, 0.846]], "relaxed_in": "r²SCAN+rVV10", "starting_structure": "a measured one from the Crystallography Open Database"}, "values": {"electron_mass_mₑ": 13, "electron_masses_by_direction_mₑ": {"at 22° from a": 5.9, "at 19° from b": 22, "at 3° from the normal to the ab plane": "over 50"}, "electron_density_of_states_mass_mₑ": 7.2, "effective_density_of_conduction_states_at_300_K_per_cm3": 4.8e+20, "conduction_bottom_at": "zone-boundary point k = (0.5, 0, −0.5)", "distance_to_the_next_conduction_band_of_its_spin_eV": 0.37, "distance_to_the_conduction_bottom_of_the_other_spin_eV": 0.03, "hole_mass_mₑ": 4.0, "hole_masses_by_direction_mₑ": {"along [110]": 1.3, "at 22° from [1−10]": "over 50", "at 16° from the normal to the ab plane": "over 50"}, "hole_density_of_states_mass_mₑ": 7.7, "effective_density_of_valence_states_at_300_K_per_cm3": 5.4e+20, "valence_top_at": "Γ", "distance_to_the_next_valence_band_of_its_spin_eV": 0.1, "distance_to_the_valence_top_of_the_other_spin_eV": 0.05}, "ground_state": {"method": "r²SCAN+rVV10", "program": "dft", "energy_above_hull_meV_per_atom": 121, "magnetic_order": "ferromagnetic", "kind_of_order_is_decided_in_this_method": false}, "notes_on_the_results": {"notes": ["Electrons, whose edge lies at the zone-boundary point k = (0.5, 0, −0.5): 5.91 mₑ at 22° from a, 21.8 at 19° from b and 90 at 3° from the normal to the ab plane, with a harmonic mean of 13.3. Their density-of-states mass, that of one band with both spins which would hold as many carriers as all their valleys do, is 7.15 mₑ. At the edge's own wavevector, the next band of its spin lies 0.49 eV higher. Among the states within 0.1 eV of the edge, that vertical distance falls to about 0.37 eV. The other spin's edge lies about 0.03 eV higher.", "Holes, whose edge lies at Γ: 1.33 mₑ along [110], 310 at 22° from [1−10] and 880 at 16° from the normal to the ab plane, with a harmonic mean of 3.98. Their density-of-states mass, that of one band with both spins which would hold as many carriers as all their valleys do, is 7.71 mₑ. At the edge's own wavevector, the next band of its spin lies 0.32 eV lower. Among the states within 0.1 eV of the edge, that vertical distance falls to about 0.10 eV. The other spin's edge lies about 0.05 eV lower.", "HSE06 puts the conduction bottom at zone-boundary point k = (0.5, 0.5, −0.5), so the electrons' masses may differ from these.", "HSE06 puts the valence top at zone-boundary point k = (0.5, 0.5, −0.5), so the holes' masses may differ from these.", "The remaining notes are on the crystal's structure and ground state.", "Its volume ends 5% smaller than in the measured structure from which it began. The calculation leaves out thermal and zero-point expansion.", "The magnetic order is undecided, since the lowest states are too close to rank with confidence. The spins lie 7.0 Å or more apart and hardly couple, so they would be paramagnetic at all but the lowest temperatures.", "The gap depends on the order: in r²SCAN+rVV10 and on the same k-points, another state, with opposed spins and no net moment, has a gap that is 0.08 eV wider."]}, "run_times": {"this_property": ["r²SCAN+rVV10 single point with band energies, 5 runs (67 atoms, 96 k-points, spin-polarised): from 71 s (bands at 50 k-points) to 2.9 min (bands at 320 k-points) on 16 vCPUs (AMD EPYC), summing to 11 min.", "BoltzTraP2, band interpolation and Boltzmann transport (67 atoms, 8 bands, 573 irreducible k-points): 8 s on 4 vCPUs (Intel Xeon).", "Together these used 3.0 vCPU-hours."]}}